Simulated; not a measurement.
{"formula": "NbSeS", "space_group": "P-3m1", "property": "a calculation that gave no result", "of": {"calculation": "magnetocrystalline anisotropy", "settings": {"functional": "r2SCAN", "self-consistent": false}}, "method": {"name": "magnetocrystalline anisotropy, for the crystal as relaxed in r²SCAN+rVV10", "program": "dft"}, "notes": ["The remaining notes are on the crystal's structure and ground state.", "r²SCAN+rVV10 can give a metal moments that are too large, or that the real one lacks, and can choose the wrong order."], "caution": "The crystal's structure or ground state is in some doubt; see the notes after the results.", "structure": {"cell": {"a": 3.409, "c": 12.511}, "sites": [["Nb", "2c", 0, 0, 0.2354], ["Se", "2d", "1/3", "2/3", 0.3727], ["S", "2d", "1/3", "2/3", 0.1153]], "relaxed_in": "r²SCAN+rVV10", "starting_structure": "a calculated one from the Materials Project"}, "ground_state": {"method": "r²SCAN+rVV10", "program": "dft", "energy_above_hull_meV_per_atom": 11, "magnetic_order": "ferromagnetic", "kind_of_order_is_decided_in_this_method": false}, "notes_on_the_results": {"notes": ["The anisotropy is not settled, since the spins' response to spin–orbit coupling could not be solved.", "The remaining notes are on the crystal's structure and ground state.", "The magnetic order is undecided, since the lowest states are too close to rank with confidence."]}, "run_times": {"this_calculation": ["r²SCAN single point with force-theorem magnetic anisotropy, stopped by an error (6 atoms, 363 k-points, spin-polarised): 14 s on 16 vCPUs (AMD EPYC)."]}}